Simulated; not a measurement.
{"formula": "Y3Ag3Ga8", "space_group": "Immm", "property": "vacancy", "of": {"defect": "Ga vacancy", "site": ["Ga", "8l", 0, 0.2808, 0.143], "charge": 0}, "method": {"name": "r²SCAN supercell, relaxed in a fixed cell", "program": "dft", "known_error": "In 25 pure metals the vacancy's energy was 0.3 eV from the measured one on average and up to 1.1 eV off; no alloy or metallic compound was checked, and of magnetic compounds only two oxides, whose O vacancies were 0.3 and 0.9 eV too high."}, "notes": ["It is in a supercell of 56 atoms that repeats every 10.3 Å.", "In the compound the chemical potential of Ga is at most its element's, and wherever it is lower, the vacancy costs less by as much.", "An element's sites are numbered in the order in which the structure lists them."], "values": {"formation_energy_with_its_atom_put_in_its_element_eV": 0.91, "the_same_with_no_atom_moved_eV": 1.13, "element_as": "α-Ga (space group Cmce)", "change_of_net_moment_muB": 0.0}, "structure": {"cell": {"a": 4.278, "b": 9.511, "c": 12.927}, "sites": [["Y", "2a", 0, 0, 0], ["Y", "4i", 0, 0, 0.3011], ["Ag", "2d", 0.5, 0, 0.5], ["Ag", "4h", 0, 0.1977, 0.5], ["Ga", "8l", 0, 0.2808, 0.143], ["Ga", "8l", 0, 0.3692, 0.3407]], "relaxed_in": "r²SCAN", "starting_structure": "a calculated one from the Materials Project"}, "ground_state": {"method": "r²SCAN", "program": "dft", "energy_above_hull_meV_per_atom": 1, "magnetic_order": "none"}, "notes_on_the_results": {"notes": ["Of the sites that DFT relaxed, the cheapest is Ga1.", "Relaxing moves the nearest atoms: 3 Ga by between 0.20 Å inwards and 0.06 Å outwards; 3 Ag by under 0.01 Å on average; 2 Y by 0.08 Å inwards.", "A learned potential (PET-OMat) gave DFT its first guesses, and found no other low minimum by pushing the atoms around this vacancy. Also relaxed: Ga2, 0.07 eV higher (its largest move is Ga's 0.30 Å)."]}, "run_times": {"this_property": ["The learned potential PET-OMat, relaxations of a supercell with a vacancy (55 atoms, 2 defect positions): 29 s on 16 vCPUs (Intel Xeon).", "r²SCAN relaxation in a fixed cell, 4 runs (18 k-points): from 56 s (55 atoms, 5 steps) to 78 s (56 atoms, 4 steps) on 16 vCPUs, summing to 4.5 min.", "r²SCAN single point, 11 runs: from 36 s (14 atoms, 576 k-points) to 10 min (55 atoms, 144 k-points) on 16 vCPUs, summing to 32 min.", "r²SCAN single point (14 atoms, 72 k-points): 30 s on 4 vCPUs (Intel Xeon).", "Together these used 9.8 vCPU-hours.", "Its runs, timed or not, include those on the perfect crystal, but not any shared ones behind its element's energy."]}}